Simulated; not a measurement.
{"material": "amorphous AlN", "defect": "interstitial Ti", "method": "These results are calculated by density functional theory, in the hybrid HSE06 unless a key names another functional. The film is modelled by 6 periodic cells, with no surface, which were chosen from 12 for a low energy and a wide gap. First the learned potential PET-MAD-S 1.6 quenched them from the melt at about 100 K/ps, with springs to keep hot anions from pairing. r²SCAN then aged each by keeping whichever of over 100 local disturbances lowered it, and r²SCAN+rVV10 relaxed it to zero stress. Plain r²SCAN then relaxed its atoms once more. Each site is a random hollow of a cell. The film only relaxes about the defect, and isn't melted or annealed with it, so an impurity that was there during growth may be bonded otherwise. The search can move the defect by a bond or more, and to another place at each charge. Our plane-wave PAW DFT code relaxed each charge at fixed volume and spin, first in r²SCAN (500 eV) from distorted starts and from the neighbouring charges' structures, and then in HSE06 (450 eV) from the best of those, at the k-point (¼, ¼, ¼), with Γ too for the band edges. Spin–orbit coupling and zero-point motion are left out. Charged cells have Kumagai and Oba's correction, and vertical levels that of Gake et al., both in our own code, with the film's dielectric constants from perturbation theory in r²SCAN, at Γ in one to three of its cells.", "known_error": "In our tests, mostly on vacancies, H and main-group guests in oxides and nitrides, a site's thermodynamic level in HSE06 moved by 0.05 eV in VASP at the same structures (root mean square), by 0.2 in a cell four times as large, and by 0.2 with 60% more starts, which moved a mean of six sites by 0.1. Most hardly moved, and a few by 1 eV or more. Those starts moved HSE06's vertical levels by 0.4 eV, and formation energies in both HSE06 and r²SCAN by 0.2, apart from two sites in Si₃N₄. Where we compared them, HSE06's gaps of such cells lay from about 1.5 eV under measured ones (SiO₂ and AlN) to about 1 over (Nb₂O₅), so whether a level near an edge is in a real film's gap isn't settled.", "check_against_measurements": "We found no measured level of an identified defect in an amorphous nitride. In HSE06, eleven vertical levels in amorphous oxides were 0.9 eV from measured absorption, photoemission and detrapping energies (root mean square), which misses our bar of 0.6, though an absorption also has the attraction that these leave out. The error in a change was 1.2 eV, against 2.1 for predicting none. HSE06's thermodynamic levels in two silicate glasses failed against redox potentials in melts: under 80% of pairs were in order, and changes were worse than predicting none. A melt compensates each charge and these cells don't, and the errors follow the defect's charge, by about 1 eV for each unit.", "warnings": [], "definitions": "A level is the Fermi level at which two relaxed charges are equal in energy, whatever barrier lies between them. A vertical level keeps the atoms of its first charge, and has no attraction between electron and hole. Each method's edges are its own highest filled and lowest empty levels of the same cell with nothing added. They can be tail states, and they and the film's own traps can lie on the miscoordinated atoms that a fast quench leaves. U is the level at which a charge gains an electron less that at which it loses one. It is given only at sites where every carrier is on or beside the defect, and the spin on the Ti changes in both steps with no bond between anions made or broken, so its mean needn't be the difference of the mean levels. A carrier counts as spread if under about half of it lies in a sphere of 15 atoms' volume. So small a cell can't hold a shallow, hydrogen-like state. A state with no unpaired electron is spin-restricted. Each method has its own state of each charge, which is the lowest that it found, except that one with a spread carrier has to be 0.7 eV lower to count, and one with a carrier trapped elsewhere 0.5 eV. Charges that weren't tried can be lower, as the film itself can trap further carriers. A bond is any contact within 0.45 Å of the covalent radii's sum that no third atom bridges at over 80°. Formation energies have the Fermi level at the method's own valence edge, and exchange atoms with ω-Ti. They leave out what the glass itself gained, where undoing the defect shows a gain. If the Ti held all the change, its formal valence would be the charge. An atom's spin or share is that in its Voronoi cell.", "charges_tried": ["+3", "+2", "+1", "0"], "charges_left_out_as_too_large_for_the_cell": ["+4"], "site": "6 of 6", "place_angstrom": [2.16, 9.22, 2.93], "the_host_cells_atoms_by_number_of_bonds_in_r2scan": {"Al": {"4": 51, "5": 3}, "N": {"3": 1, "4": 49, "5": 4}}, "structure_before_relaxing_made_from_the_r2scan_host": {"lattice_angstrom": [[10.345, -0.01, -0.03], [-0.01, 10.449, 0.136], [-0.03, 0.136, 10.866]], "positions_angstrom": {"Al1": [2.64, 5.75, 8.43], "Al2": [3.62, 6.28, 2.15], "Al3": [2.04, 7.48, 6.22], "Al4": [5.3, 8.12, 1.53], "Al5": [7.94, 7.96, 10.66], "Al6": [5.84, 3.14, 5.08], "Al7": [6.92, 2.48, 2.46], "Al8": [7.65, 4.36, 9.12], "Al9": [6.53, 1.86, 7.75], "Al10": [9.34, 6.82, 5.36], "Al11": [10.36, 9.59, 3.05], "Al12": [4.44, 0.67, 1.73], "Al13": [5.62, 0.11, 3.79], "Al14": [2.45, 4.37, 10.92], "Al15": [2.85, 9.92, 7.93], "Al16": [1.67, 7.42, 3.79], "Al17": [7.8, 7.5, 7.73], "Al18": [8.33, 1.03, 4.96], "Al19": [0.64, 2.03, 5.98], "Al20": [1.8, 2.66, 8.92], "Al21": [5.23, 5.73, 10.55], "Al22": [6.14, 2.59, 10.86], "Al23": [9.36, 6.73, 2.47], "Al24": [0.4, 8.05, 8.86], "Al25": [0.54, 1.56, 3.34], "Al26": [3.15, 2.39, 3.88], "Al27": [5.68, 9.65, 6.61], "Al28": [4.69, 4.04, 8.49], "Al29": [10.06, 10.11, 10.99], "Al30": [8.53, 9.84, 7.49], "Al31": [0.27, 9.4, 5.95], "Al32": [2.78, 9.32, 10.89], "Al33": [9.11, 4.09, 4.35], "Al34": [3.48, 5.15, 5.01], "Al35": [10.17, 5.59, 10.41], "Al36": [7.68, 0.61, 10.3], "Al37": [5.56, 6.44, 7.21], "Al38": [9.65, 2.34, 0.02], "Al39": [3.6, 1.76, 6.74], "Al40": [4.8, 7.65, 4.52], "Al41": [7.97, 4.5, 6.61], "Al42": [4.19, 0.7, 9.64], "Al43": [6.62, 5.7, 3.8], "Al44": [1.18, 4.6, 2.5], "Al45": [5.08, 8.02, 9.23], "Al46": [2.92, 10.09, 4.82], "Al47": [0.63, 4.9, 7.14], "Al48": [1.4, 7.38, 0.96], "Al49": [4.95, 3.97, 2.18], "Al50": [7.71, 8.61, 4.57], "Al51": [1.81, 1.55, 1.06], "Al52": [8.36, 4.76, 1.29], "Al53": [7.67, 10.29, 2.05], "Al54": [9.46, 1.95, 8.0], "N55": [5.98, 4.13, 9.87], "N56": [0.46, 7.91, 2.46], "N57": [3.27, 7.87, 1.24], "N58": [9.7, 2.33, 4.52], "N59": [6.03, 7.5, 10.78], "N60": [3.22, 0.49, 0.4], "N61": [3.07, 8.22, 4.76], "N62": [5.84, 9.87, 2.08], "N63": [0.7, 6.13, 8.79], "N64": [7.28, 4.28, 4.94], "N65": [0.55, 7.65, 5.19], "N66": [1.05, 10.38, 4.45], "N67": [7.84, 1.72, 0.98], "N68": [8.13, 6.94, 3.87], "N69": [2.37, 2.3, 5.52], "N70": [3.87, 0.68, 3.49], "N71": [0.99, 8.83, 10.5], "N72": [4.44, 6.21, 8.76], "N73": [2.98, 4.07, 9.14], "N74": [9.6, 5.1, 5.93], "N75": [1.31, 5.5, 0.75], "N76": [8.6, 8.37, 6.25], "N77": [0.31, 0.53, 1.61], "N78": [4.03, 4.94, 0.94], "N79": [1.45, 8.81, 7.45], "N80": [6.04, 1.22, 9.56], "N81": [8.82, 8.44, 8.93], "N82": [5.07, 6.1, 5.5], "N83": [7.96, 3.04, 7.82], "N84": [8.89, 6.48, 0.65], "N85": [5.23, 2.29, 1.53], "N86": [1.81, 2.74, 2.59], "N87": [3.94, 10.38, 6.47], "N88": [1.17, 2.86, 10.68], "N89": [6.04, 8.19, 7.69], "N90": [8.58, 10.01, 3.69], "N91": [6.69, 1.64, 4.13], "N92": [2.9, 1.29, 8.42], "N93": [3.86, 9.33, 9.39], "N94": [2.34, 5.64, 6.58], "N95": [5.27, 6.83, 2.89], "N96": [7.3, 5.74, 7.82], "N97": [5.13, 2.9, 6.97], "N98": [8.31, 9.46, 0.56], "N99": [9.69, 4.82, 2.73], "N100": [4.41, 3.75, 4.01], "N101": [9.81, 0.56, 6.61], "N102": [7.1, 0.41, 6.77], "N103": [9.38, 1.06, 9.64], "N104": [6.82, 4.38, 2.23], "N105": [5.96, 9.05, 4.88], "N106": [8.92, 4.17, 10.49], "N107": [0.53, 3.06, 7.61], "N108": [2.39, 5.72, 3.46], "Ti109": [2.16, 9.22, 2.93]}}, "gap_in_hse06_ev": 3.47, "gap_in_r2scan_ev": 2.75, "levels": [{"charges": "+3/+2", "above_valence_edge_in_hse06_ev": 1.35, "below_conduction_edge_in_hse06_ev": 2.12, "above_valence_edge_in_r2scan_ev": 0.89}, {"charges": "+2/+1", "above_valence_edge_in_hse06_ev": 2.96, "below_conduction_edge_in_hse06_ev": 0.51, "above_valence_edge_in_r2scan_ev": 2.33, "notes_on_hse06": ["Here a carrier lies mainly on the film's atoms beyond the defect's first neighbours at charge +1, in a trap that the film has anyway or that the defect made."]}, {"charges": "+1/0", "above_valence_edge_in_hse06_ev": 2.37, "below_conduction_edge_in_hse06_ev": 1.1, "above_valence_edge_in_r2scan_ev": 1.9, "notes_on_hse06": ["Here a carrier lies mainly on the film's atoms beyond the defect's first neighbours at charge +1 and 0, in a trap that the film has anyway or that the defect made."]}, {"charges": "+2/0", "above_valence_edge_in_hse06_ev": 2.66, "below_conduction_edge_in_hse06_ev": 0.8, "above_valence_edge_in_r2scan_ev": 2.12, "notes_on_hse06": ["Here a carrier lies mainly on the film's atoms beyond the defect's first neighbours at charge 0, in a trap that the film has anyway or that the defect made."]}], "vertical_levels": [{"from_charge": "+3", "to_charge": "+2", "above_valence_edge_in_hse06_ev": 2.14, "below_conduction_edge_in_hse06_ev": 1.33}, {"from_charge": "+2", "to_charge": "+3", "above_valence_edge_in_hse06_ev": 0.6, "below_conduction_edge_in_hse06_ev": 2.87}], "states_in_hse06": [{"charge": "+3", "unpaired_electrons": 1, "carriers": "on or beside the defect", "lowest_of_the_charges_tried_at_fermi_levels": "below 1.35 eV", "formation_energy_in_r2scan_ev": -2.64, "correction_included_in_hse06_ev": 2.31, "bonds_of_the_added_Ti": "N at 2.13, N at 2.17, N at 2.18, N at 2.29, N at 2.47, N at 2.58, N at 2.58 Å", "atoms_with_most_spin": [{"atom": "Ti109", "spin": 0.88}], "unpaired_electrons_tried_in_either_method": [1], "starts": {"HSE06": 1, "r²SCAN": 7}, "largest_force_ev_per_angstrom": 0.021, "relaxed_positions_of_atoms_that_moved_over_0.15_angstrom": {"Al11": [10.13, 9.53, 3.05], "Al16": [1.57, 7.27, 3.84], "Al46": [2.88, 10.34, 5.13], "N57": [3.13, 8.02, 1.43], "N61": [2.99, 8.37, 4.59], "N66": [1.05, 10.26, 4.3], "N69": [2.4, 1.82, 5.48], "N70": [3.78, 0.56, 3.4], "N77": [0.48, 0.35, 1.65], "N87": [4.04, 10.35, 6.6], "Ti109": [2.4, 9.59, 2.75]}}, {"charge": "+2", "unpaired_electrons": 2, "carriers": "on or beside the defect", "lowest_of_the_charges_tried_at_fermi_levels": "above 1.35 eV and below 2.66 eV", "formation_energy_in_r2scan_ev": -1.75, "correction_included_in_hse06_ev": 1.17, "bonds_of_the_added_Ti": "N at 2.26, N at 2.28, N at 2.30, N at 2.45, N at 2.46, N at 2.52, N at 2.53 Å", "atoms_with_most_spin": [{"atom": "Ti109", "spin": 1.61}], "unpaired_electrons_tried_in_either_method": [0, 2], "starts": {"HSE06": 1, "r²SCAN": 11}, "largest_force_ev_per_angstrom": 0.015, "relaxed_positions_of_atoms_that_moved_over_0.15_angstrom": {"Al11": [10.18, 9.54, 3.08], "Al46": [2.88, 10.33, 5.07], "N61": [3.0, 8.34, 4.65], "N69": [2.4, 1.88, 5.49], "N77": [0.43, 0.39, 1.64], "Ti109": [2.36, 9.6, 2.65]}}, {"charge": "+1", "unpaired_electrons": 3, "carriers": "some trapped elsewhere in the film", "formation_energy_in_r2scan_ev": 0.58, "correction_included_in_hse06_ev": 0.59, "bonds_of_the_added_Ti": "N at 2.26, N at 2.28, N at 2.32, N at 2.42, N at 2.46, N at 2.53, N at 2.53 Å", "shortest_new_or_shortened_unbridged_contacts_between_the_films_cations": ["Al30–Al36 at 2.73 Å"], "atoms_with_most_spin": [{"atom": "Ti109", "spin": 1.62}, {"atom": "Al36", "spin": 0.31, "from_the_added_atom_angstrom": 6.1, "bonds": "N at 1.89, N at 1.92, N at 1.95, Al at 2.73 Å"}, {"atom": "Al30", "spin": 0.2, "from_the_added_atom_angstrom": 6.5, "bonds": "N at 1.89, N at 1.89, N at 1.97, N at 2.17, Al at 2.73 Å"}, {"atom": "N102", "spin": 0.1, "from_the_added_atom_angstrom": 6.4, "bonds": "Al at 1.86, Al at 1.88, Al at 1.89, Al at 2.04 Å"}], "other_minima": [{"uncorrected_energy_over_this_in_hse06_ev": 0.0, "unpaired_electrons": 1}, {"uncorrected_energy_over_this_in_hse06_ev": 0.54, "unpaired_electrons": 3, "carriers": "on or beside the defect"}, {"uncorrected_energy_over_this_in_hse06_ev": 0.79, "unpaired_electrons": 1, "carriers": "on or beside the defect"}], "unpaired_electrons_tried_in_either_method": [1, 3], "starts": {"HSE06": 4, "r²SCAN": 15}, "largest_force_ev_per_angstrom": 0.018, "relaxed_positions_of_atoms_that_moved_over_0.15_angstrom": {"Al11": [10.16, 9.56, 3.1], "Al36": [7.75, 0.35, 9.87], "Al46": [2.87, 10.34, 5.08], "Al53": [7.67, 10.43, 1.92], "N61": [3.0, 8.35, 4.66], "N67": [7.94, 1.84, 1.07], "N69": [2.39, 1.88, 5.49], "N77": [0.45, 0.39, 1.67], "N102": [7.1, 0.48, 6.57], "N103": [9.5, 1.12, 9.7], "Ti109": [2.35, 9.62, 2.65]}}, {"charge": "0", "unpaired_electrons": 2, "carriers": "some trapped elsewhere in the film", "lowest_of_the_charges_tried_at_fermi_levels": "above 2.66 eV", "formation_energy_in_r2scan_ev": 2.48, "bonds_of_the_added_Ti": "N at 2.25, N at 2.27, N at 2.32, N at 2.39, N at 2.48, N at 2.53, N at 2.55 Å", "shortest_new_or_shortened_unbridged_contacts_between_the_films_cations": ["Al30–Al36 at 2.53 Å"], "atoms_with_most_spin": [{"atom": "Ti109", "spin": 1.61}], "trapped_pairs": [{"what": "a pair of electrons", "mainly_on": [{"atom": "Al36", "share": 0.23, "from_the_added_atom_angstrom": 6.2, "bonds": "N at 1.90, N at 1.96, N at 2.01, Al at 2.53 Å"}, {"atom": "Al30", "share": 0.23, "from_the_added_atom_angstrom": 6.5, "bonds": "N at 1.84, N at 1.87, N at 1.92, Al at 2.53 Å"}]}], "unpaired_electrons_tried_in_either_method": [0, 2, 4], "starts": {"HSE06": 2, "r²SCAN": 15}, "largest_force_ev_per_angstrom": 0.011, "relaxed_positions_of_atoms_that_moved_over_0.15_angstrom": {"Al5": [7.96, 7.86, 10.8], "Al10": [9.3, 6.8, 5.51], "Al11": [10.16, 9.57, 3.12], "Al14": [2.35, 4.51, 10.83], "Al16": [1.59, 7.32, 3.88], "Al17": [7.88, 7.49, 7.91], "Al18": [8.18, 1.09, 4.86], "Al22": [6.33, 2.51, 10.81], "Al23": [9.34, 6.7, 2.66], "Al24": [0.49, 7.91, 8.87], "Al30": [8.35, 10.05, 7.4], "Al35": [9.96, 5.88, 10.32], "Al36": [7.82, 0.19, 9.66], "Al38": [9.58, 2.49, 0.0], "Al46": [2.87, 10.34, 5.08], "Al53": [7.67, 10.45, 1.84], "N57": [3.18, 7.99, 1.34], "N61": [3.0, 8.34, 4.68], "N63": [0.93, 6.06, 8.75], "N67": [7.97, 1.88, 1.09], "N68": [8.11, 6.94, 4.05], "N69": [2.39, 1.88, 5.48], "N76": [8.65, 8.44, 6.39], "N77": [0.47, 0.39, 1.69], "N81": [9.05, 7.43, 9.3], "N84": [8.78, 6.52, 0.97], "N91": [6.59, 1.69, 4.02], "N102": [7.04, 0.57, 6.43], "N103": [9.52, 1.17, 9.73], "N106": [8.88, 4.33, 10.49], "Ti109": [2.34, 9.63, 2.66]}}]}